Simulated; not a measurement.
{"formula": "FeVTe2", "space_group": "Pmna", "property": "band gap", "method": {"name": "HSE06, without phonons or spin–orbit coupling", "program": "dft", "known_error": "In our tests on 44 magnetic insulators of 3d metals, HSE06 missed the measured gap, mostly an edge of absorption, by 0.7 eV on average, and was usually too wide."}, "notes": ["Whether the gap is direct is judged in the zone of the magnetic cell, which is twice as large as the crystal's primitive cell and folds its bands.", "Spin–orbit coupling, which is left out, may narrow or close this gap.", "In our tests on 257 tellurides, it took 0.2 eV off the gap in the median, and up to 0.6.", "HSE06 can open a false gap in a magnetic chalcogenide, pnictide or intermetallic compound of V, Cr, Fe, Co or Ni that is really a metal, or make a real gap far too wide: in one of our tests three times the measured one.", "HSE06 with spin–orbit coupling isn't set up here for magnets.", "The remaining notes are on the crystal's structure and ground state.", "The ground state's band edges weren't searched for again with spin–orbit coupling, so its gap with that may be too wide. The ground state's two gaps alone don't show whether spin–orbit coupling has inverted the bands.", "r²SCAN+rVV10 can give a metal moments that are too large, or that the real one lacks, and can choose the wrong order.", "r²SCAN puts the magnetic metals Cr, Fe and Co too low in energy beside many of their compounds, so this crystal's energy above the hull may be too high."], "caution": "The crystal's structure or ground state is in some doubt; see the notes after the results.", "structure": {"cell": {"a": 8.192, "b": 7.273, "c": 6.369}, "sites": [["Fe", "4h", 0, 0.1178, 0.1254], ["V", "4e", 0.2951, 0, 0], ["Te", "4g", 0.25, 0.3099, 0.25], ["Te", "4h", 0, 0.2162, 0.7274]], "relaxed_in": "r²SCAN+rVV10", "starting_structure": "a calculated one from the Open Quantum Materials Database"}, "values": {"band_gap_eV": 0.3, "gap_type": "direct", "least_direct_gap_eV": 0.3, "band_gap_with_spin_orbit_eV": null}, "ground_state": {"method": "r²SCAN+rVV10", "program": "dft", "energy_above_hull_meV_per_atom": 67, "band_gap_eV": 0.0, "band_gap_with_spin_orbit_eV": 0.07, "magnetic_order": "antiferromagnetic", "kind_of_order_is_decided_in_this_method": false}, "notes_on_the_results": {"notes": ["The remaining notes are on the crystal's structure and ground state.", "Another structure of this formula, one from Alexandria in space group P2_1/c, lies 19 meV per atom below the crystal.", "The magnetic order is undecided, since the lowest states are too close to rank with confidence.", "The ground state's bands, in r²SCAN+rVV10, touch or overlap only slightly, and that functional can close a real gap."]}, "run_times": {"this_property": ["HSE06 single point with band energies, 4 runs (32 atoms, 8 k-points, bands at 4 k-points, spin-polarised): 69 s to 1.8 min each on 32 vCPUs (AMD EPYC), summing to 5.4 min.", "PBEsol+U single point, 6 runs (32 atoms, 4 k-points, spin-polarised): 55 s to 3.5 min each on 4 vCPUs (AMD EPYC), summing to 15 min.", "PBEsol+U single point, 4 runs (32 atoms, 4 k-points, spin-polarised): 2.8 to 4.0 min each on 16 vCPUs (AMD EPYC), summing to 14 min.", "PBEsol+U search for the lowest filling of the orbitals (32 atoms, 4 k-points, spin-polarised, light settings): 11 min on 16 vCPUs (AMD EPYC).", "Together these used 11 vCPU-hours."]}}